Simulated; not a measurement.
{"material": "amorphous B₆₀Al₂₇Ge₈P₅ oxide", "family": "silicate glasses and oxynitrides", "design": {"base": "B", "second": "Ge", "second_percent": 8, "third": "P", "third_percent": 5, "fourth": "Al", "fourth_percent": 27, "nitrogen": 0}, "nominal_atomic_percent": {"Al": 10.42, "B": 23.17, "Ge": 3.09, "O": 61.39, "P": 1.93}, "method": "One cell of this glass, which learned potentials quenched from the melt and DFT then relaxed. One cell's values scatter about the glass's. Springs kept the hot anions from pairing. So fast a quench leaves more disorder than a real glass has, and the composition may really crystallise or unmix. VASP then calculated the cells in r²SCAN+rVV10 at one k-point, without spin. A cell counts as relaxed if no force is over 0.15 eV/Å. A learned potential proposes how the ions follow a strain or a field, and directions in which it slides are pinned. That can leave one cell's modulus a fifth too high. The moduli are Voigt's averages, an upper bound. Neighbours are counted within 1.32 times the cation's usual distance to its three nearest anions, and their means are over the cations. The mean bond length averages each kind of bond's median. The formation energy is from the elements' crystals and molecules, whose runs had their own cutoff and k-meshes, with no correction. The electrons' responses are plain r²SCAN's. The spectrum is of independent electrons on a finer mesh, with the empty bands raised by HSE06's shift. Tauc's line is fitted where α is 30,000 to 200,000 per cm, and no gap is given where it ends well below the cells' lowest transitions. The index is at 633 nm, from ε∞ in a finite field, with that spectrum's dispersion.", "check_against_measurements": {"summary": "Against measurements on dense films and bulk glasses of oxides and oxynitrides, this method's mean error, and its root-mean-square error in a change, were: density 1% low and 5% (45 cases); Young's modulus 18% low and 21% (29 cases); index 1% high and 3% (34 cases); dielectric constant κ 3% low and 37% (76 cases); Tauc gap 13% low and 23% (31 cases, and 1 with no value). Over amorphous materials of all sorts, they were 1% high and 2% for 50 bond lengths, and 1% high and 13% for 53 coordination numbers. No formation energy or thermal conductivity was compared.", "properties": {"density": {"bar": "met", "least_change_taken_as_resolved": "12%"}, "Young's modulus": {"bar": "missed, with an error in a change of 21% (23% among films), against a bar of 11% and 64% for predicting no change", "least_change_taken_as_resolved": "26%"}, "refractive index": {"bar": "missed, with an error in a change of 4.1% among films, against a bar of 3.5% and 19% for predicting no change", "least_change_taken_as_resolved": "7%"}, "dielectric constant κ": {"bar": "missed, with an error in a change of 37% (45% among films), against a bar of 15% and 90% for predicting no change", "least_change_taken_as_resolved": "57%"}, "Tauc gap": {"bar": "missed, with an error in a change of 23%, against a bar of 9% and 39% for predicting no change", "least_change_taken_as_resolved": "26%"}, "mean bond length": {"bar": "missed, with an error in a change of 2.7% among films, against a bar of 2% and 22% for predicting no change", "least_change_taken_as_resolved": "4%"}, "mean coordination number": {"bar": "missed, with an error in a change of 13% (15% among films), against a bar of 10% and 69% for predicting no change", "least_change_taken_as_resolved": "17%"}}}, "atoms_in_the_cell": {"Al": 10, "B": 24, "Ge": 3, "O": 62, "P": 2}, "density_g_per_cm3": 2.28, "youngs_modulus_gpa": 45.606, "mean_coordination": 3.487, "mean_bond_length_angstrom": 1.542, "formation_energy_ev_per_atom": -2.567, "static_dielectric_constant": 4.391, "refractive_index": 1.512, "tauc_gap_ev": 6.198, "bulk_modulus_gpa": 24.985, "shear_modulus_gpa": 19.07, "electronic_dielectric_constant": 2.259, "hse06_gap_between_levels_at_gamma_ev": 5.473, "failures": [], "structure_from_the_learned_potential": {"cubic_cell_side_angstrom": 10.981, "positions_angstrom": {"Al": [[10.331, 3.022, 5.4], [1.823, 9.165, 4.128], [4.916, 5.922, 8.708], [0.474, 1.506, 10.322], [10.103, 10.963, 4.357], [3.254, 1.053, 0.448], [10.834, 7.357, 10.525], [7.227, 10.925, 4.282], [0.938, 0.367, 6.261], [8.14, 6.172, 9.521]], "B": [[8.483, 8.818, 5.746], [4.831, 7.005, 3.524], [2.188, 5.893, 9.93], [8.074, 3.283, 0.107], [8.564, 2.362, 3.534], [0.882, 6.455, 4.368], [9.819, 4.833, 7.443], [10.449, 3.628, 0.737], [0.894, 5.098, 6.317], [6.444, 8.5, 2.681], [2.343, 3.508, 5.165], [4.217, 3.655, 6.935], [6.127, 10.443, 6.738], [4.068, 9.855, 5.975], [10.353, 0.123, 8.398], [3.604, 1.274, 6.794], [6.289, 2.053, 2.82], [4.444, 9.476, 0.077], [10.505, 10.807, 1.521], [3.125, 5.603, 2.292], [6.11, 8.388, 5.086], [6.546, 5.222, 0.028], [10.37, 5.485, 2.629], [2.692, 3.028, 2.592]], "Ge": [[8.228, 6.854, 1.518], [6.067, 8.71, 8.893], [2.274, 8.266, 1.264]], "O": [[3.445, 8.522, 10.948], [4.877, 4.588, 7.637], [9.375, 8.53, 6.802], [0.466, 3.119, 0.042], [0.715, 10.291, 4.86], [5.348, 2.637, 1.944], [1.376, 6.149, 5.63], [0.188, 5.243, 7.445], [5.706, 9.121, 10.517], [6.858, 5.832, 1.27], [4.487, 2.133, 10.631], [6.358, 6.114, 9.844], [2.695, 1.904, 1.885], [4.221, 0.018, 6.753], [2.505, 6.506, 1.48], [5.357, 7.712, 2.444], [4.395, 2.308, 7.181], [9.185, 10.254, 8.678], [0.629, 8.363, 0.672], [7.818, 4.518, 10.528], [7.394, 2.849, 3.016], [9.35, 6.414, 2.762], [6.381, 10.195, 8.056], [6.993, 2.39, 0.108], [7.598, 8.44, 1.946], [3.069, 9.337, 5.344], [0.987, 7.674, 3.889], [10.527, 4.776, 1.483], [0.311, 10.526, 7.635], [2.921, 4.279, 2.043], [5.105, 7.545, 8.093], [10.398, 8.058, 8.975], [5.376, 9.323, 6.012], [9.425, 3.883, 6.584], [6.835, 0.251, 5.958], [6.435, 9.268, 3.846], [2.029, 0.848, 10.27], [10.52, 0.358, 0.399], [10.411, 10.358, 2.685], [7.346, 8.104, 5.753], [1.017, 3.793, 5.718], [9.121, 6.871, 10.933], [8.647, 0.986, 3.781], [10.571, 1.311, 5.564], [8.992, 5.51, 8.253], [2.532, 9.359, 2.559], [9.582, 3.175, 3.837], [5.418, 4.353, 0.112], [6.061, 0.866, 3.336], [10.402, 1.337, 8.931], [0.951, 6.051, 10.098], [5.326, 7.28, 4.759], [8.798, 9.8, 4.869], [2.322, 1.39, 6.421], [3.929, 6.008, 3.344], [4.294, 10.647, 0.672], [0.301, 5.42, 3.646], [3.382, 5.746, 9.595], [9.213, 2.939, 0.683], [2.372, 2.957, 3.956], [3.355, 4.015, 5.906], [7.908, 8.058, 8.855]], "P": [[9.249, 8.765, 8.316], [5.524, 2.85, 0.43]]}}, "structure_relaxed_by_dft": {"cubic_cell_side_angstrom": 10.947, "positions_angstrom": {"Al": [[10.373, 3.141, 5.274], [1.703, 9.056, 4.319], [4.939, 5.849, 8.567], [0.53, 1.798, 10.1], [10.021, 0.073, 4.362], [3.18, 1.109, 0.095], [10.809, 7.448, 10.562], [7.132, 10.913, 4.289], [0.87, 0.419, 6.277], [8.223, 6.105, 9.475]], "B": [[8.425, 8.863, 5.782], [4.858, 6.896, 3.51], [2.23, 5.952, 9.784], [8.163, 3.252, 0.145], [8.463, 2.413, 3.546], [0.766, 6.395, 4.515], [10.063, 4.855, 7.478], [10.48, 3.752, 0.747], [1.118, 4.941, 6.36], [6.423, 8.456, 2.681], [2.438, 3.35, 4.99], [4.289, 3.564, 6.793], [5.912, 10.489, 6.734], [3.971, 9.687, 6.078], [10.142, 0.293, 8.452], [3.613, 1.201, 6.843], [6.217, 2.053, 2.783], [4.206, 9.255, 0.005], [10.738, 0.083, 1.51], [3.066, 5.499, 2.349], [6.073, 8.324, 5.095], [6.561, 5.13, 10.854], [10.243, 5.424, 2.756], [2.671, 2.911, 2.418]], "Ge": [[8.156, 6.794, 1.501], [6.028, 8.672, 8.853], [2.188, 8.139, 1.466]], "O": [[3.405, 8.137, 0.17], [4.902, 4.558, 7.448], [9.317, 8.64, 6.862], [0.453, 3.395, 10.816], [0.605, 10.258, 4.929], [5.307, 2.629, 1.861], [1.456, 6.058, 5.684], [0.535, 4.983, 7.578], [5.526, 9.036, 10.463], [6.799, 5.774, 1.146], [4.703, 1.902, 10.495], [6.419, 5.993, 9.663], [2.639, 1.859, 1.599], [4.249, 10.869, 6.846], [2.214, 6.395, 1.786], [5.361, 7.636, 2.44], [4.406, 2.242, 7.197], [9.026, 10.326, 8.753], [0.569, 8.414, 0.832], [7.899, 4.45, 10.446], [7.279, 2.89, 3.048], [9.161, 6.28, 2.819], [6.354, 10.141, 8.004], [7.104, 2.339, 0.188], [7.578, 8.398, 1.937], [2.869, 9.199, 5.624], [0.732, 7.643, 4.1], [10.599, 4.811, 1.597], [0.154, 10.694, 7.687], [2.929, 4.193, 1.987], [5.077, 7.504, 8.034], [10.358, 8.224, 9.053], [5.283, 9.234, 5.969], [9.586, 4.096, 6.474], [6.619, 0.316, 5.911], [6.398, 9.226, 3.842], [2.115, 1.338, 9.726], [0.055, 0.547, 0.387], [10.408, 10.638, 2.652], [7.319, 8.102, 5.778], [1.184, 3.692, 5.647], [9.124, 6.842, 10.922], [8.538, 1.053, 3.847], [10.556, 1.424, 5.506], [9.305, 5.587, 8.314], [2.543, 9.168, 2.801], [9.507, 3.229, 3.769], [5.466, 4.213, 10.879], [6.013, 0.832, 3.231], [10.142, 1.509, 8.996], [1.05, 6.266, 10.072], [5.34, 7.179, 4.751], [8.718, 9.849, 4.89], [2.36, 1.271, 6.396], [3.998, 5.871, 3.298], [3.769, 10.455, 0.342], [0.121, 5.355, 3.861], [3.392, 5.652, 9.428], [9.285, 2.981, 0.799], [2.342, 2.764, 3.787], [3.537, 3.795, 5.64], [7.877, 8.059, 8.883]], "P": [[9.177, 8.848, 8.373], [5.602, 2.744, 0.361]]}}, "run_times": ["melt and quench on the learned potential PET-MAD-S 1.6 (with VASP's single points, to correct its pressure), 6 runs (101 atoms): 3,196 to 5,104 s each on 4 vCPUs (Intel Xeon).", "r²SCAN+rVV10 relaxation in VASP, 6 runs (101 atoms): 561 to 4,243 s each on 16 vCPUs (AMD EPYC, Intel Xeon).", "r²SCAN response to a field in VASP, 4 runs (101 atoms): 1,023 to 1,814 s each on 16 vCPUs (AMD EPYC).", "r²SCAN+rVV10 force constants in VASP, 4 runs (101 atoms): 1,187 to 1,475 s each on 16 vCPUs (AMD EPYC).", "r²SCAN+rVV10 elastic constants in VASP, 5 runs (101 atoms): 1,787 to 2,295 s each on 16 vCPUs (AMD EPYC, Intel Xeon).", "HSE06 levels in VASP, 4 runs (101 atoms): 133 to 203 s each on 16 vCPUs (AMD EPYC).", "r²SCAN optical spectrum in VASP, 4 runs (101 atoms): 441 to 551 s each on 16 vCPUs (AMD EPYC, Intel Xeon).", "r²SCAN response to a field in VASP (again, by damped steps, as the Born charges had missed their sum rule) (101 atoms): 1,843 s on 16 vCPUs (AMD EPYC).", "r²SCAN+rVV10 elastic constants in VASP, with no result: 2,055 s on 16 vCPUs (AMD EPYC)."]}